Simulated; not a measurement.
{"formula": "Al5C3N", "space_group": "P6_3/mmc", "property": "point defect", "of": {"defect": "C vacancy", "site": ["C", "4f", "1/3", "2/3", 0.14]}, "method": {"name": "DD-RSH-CAM supercell at one k-point, with the atoms held where r²SCAN left them after a search in PBEsol, and corrected for its size", "program": "VASP 6.6.1, with our DFT code for the band gap and the permittivities, and pydefect 0.10.1 for the correction", "known_error": "Seven anion vacancies' levels were 0.2 eV from measured ones on average."}, "notes": ["Charges from +4 to 0 were calculated, in a supercell of 126 atoms whose images lie 8.8 Å apart. There, at one mean-value k-point, away from Γ, VASP relaxed eleven defect structures with PBEsol, and then, with r²SCAN, the best at each charge that the defect held. A relaxation stops, often at its first step in the second functional, once it is predicted to gain under 4 meV more in the first or 8 meV in the second, and that gain is counted. One that runs out of steps may have up to 50 meV left. The size correction (after Kumagai and Oba) uses a static permittivity of 14 to 25 by axis. Of two sites it is on the one that is lowest at a charge of +4, by 1.75 eV in PBEsol. Its other charges were started only there, and on another site its levels may differ.", "The exact exchange is cut off at 6.9 Å, the radius of a sphere of the supercell's volume, but the nearest images lie only 8.8 Å apart. So electrons partly exchange with their own copies, which lowers the valence band, and can put a level in DD-RSH-CAM too high in the gap by some tenths of an eV.", "The remaining notes are on the crystal's structure and ground state.", "A measured crystal that otherwise matches it is reported with a distortion to a lower symmetry, which the calculated one lacks.", "The gap in r²SCAN is typically 20 to 30% too narrow, by our tests."], "caution": "Some of these results are doubtful; see the notes after them.", "values": {"host_band_gap_eV": 2.57, "stable_charges": null, "transition_levels": [{"charges": "+2/0", "above_valence_band_eV": null, "below_conduction_band_eV": null}]}, "structure": {"cell": {"a": 3.328, "c": 20.806}, "sites": [["Al", "2c", "1/3", "2/3", 0.25], ["Al", "4e", 0, 0, 0.1541], ["Al", "4f", "1/3", "2/3", 0.0479], ["C", "2a", 0, 0, 0], ["C", "4f", "1/3", "2/3", 0.14], ["N", "2b", 0, 0, 0.25]], "relaxed_in": "r²SCAN", "starting_structure": "a measured one from the Crystallography Open Database"}, "ground_state": {"method": "r²SCAN", "program": "our DFT code", "energy_above_hull_meV_per_atom": 47, "magnetic_order": "none"}, "notes_on_the_results": {"notes": ["VASP then ran DD-RSH-CAM on two of the defect's structures and on the perfect cell, with the atoms held. Those are the states that were stable in r²SCAN or might become so, and the hybrid hasn't tested any other charge. The valence-band top is the perfect cell's highest level, moved by r²SCAN's step from its k-point to the true top, and the gap of 2.6 eV is DD-RSH-CAM's by our DFT code. DD-RSH-CAM's share of exact exchange falls from 100% at short range to 15% at long range, which is the inverse of the crystal's electronic permittivity, and is half way between at 0.4 Å.", "As the Fermi level rises through the gap, the defect's charge seems to go from +2 to 0. (+2/0) isn't settled: at a charge of +1, the search for a trapped electron found only one that has at most a quarter of its orbital on any one atom, and whose depth this method can't give. Such a carrier can still be a small polaron that one atom shares with its neighbours. By r²SCAN or r²SCAN+rVV10, with the self-interaction taken out, most that we examined had over two thirds of their orbital on seven atoms. Whatever that state's energy, the charges +2 and 0 cross 2.27 eV above the valence-band top and 0.30 eV below the conduction-band bottom. The charge of 0 may not be stable at all, since the state at a charge of +1 may lie lower. No negative state was found to be stable in the gap.", "Counting from the valence-band top, the study from r²SCAN's energies, in HSE06's gap of 2.3 eV, has (+2/0) unsettled at 2.14 eV. Not all of that study's levels are settled.", "At a charge of +2, its 5 nearest Al (at first 1.92 to 2.29 Å away) move by up to 0.3 Å outwards. At a charge of 0, its 5 nearest Al (at first 1.92 to 2.29 Å away) move by up to 0.2 Å outwards and 0.2 Å inwards.", "No run was made at a negative charge, since the search stops where PBEsol shows no level of the defect's own for more electrons, so such a state isn't ruled out.", "The study in r²SCAN has these doubts, which the hybrid hasn't tested. With the Fermi level at the valence-band top, N on C's site and a distant vacancy of N together cost 0.7 eV less, so there this vacancy may turn into such a pair. A separate search, for the crystal's doping limits, found this defect lower, with a formation energy at the valence-band top of 4.77 eV at a charge of −1, 7.12 eV at −2 and 9.68 eV at −3, though perhaps on another site. So a stable charge or a level may be missing or wrong here.", "The remaining notes are on the crystal's structure and ground state.", "The crystal's relaxation began in space group P6_3mc with 18 atoms in the primitive cell, and ended within 0.03 Å of the higher symmetry of space group P6_3/mmc."]}, "run_times": {"this_property": ["Our DFT code, r²SCAN DFPT permittivity and Born charges with their ground state (18 atoms, 128 k-points, further k-points of its own for the field's response): 12 s on 16 vCPUs (AMD EPYC).", "Our DFT code, RPA@r²SCAN dielectric matrix at one q-point with its ground state (18 atoms, 9 k-points, 832 empty bands, 150 eV screening cutoff): 14 s on 16 vCPUs (AMD EPYC).", "Our DFT code, DD-RSH-CAM single point (18 atoms, 98 k-points): 24 s on 16 vCPUs (AMD EPYC).", "Our DFT code, DD-RSH-CAM's screened stand-in single point with band energies (18 atoms, 98 k-points, bands at 1 k-point): 37 s on 16 vCPUs (AMD EPYC).", "Our DFT code, r²SCAN single point (18 atoms, 98 k-points): 6 s on 4 vCPUs (AMD EPYC).", "Our DFT code, HSE06 single point with band energies (18 atoms, 98 k-points, bands at 1 k-point): 44 s on 16 vCPUs (AMD EPYC).", "Our DFT code, r²SCAN single point with band energies (18 atoms, 162 k-points, bands at 4 k-points): 10 s on 4 vCPUs (AMD EPYC).", "Our DFT code, r²SCAN DFPT Γ-point phonons, permittivity and Born charges with their ground state (18 atoms, 128 k-points, further k-points of its own for the field's response): 25 s on 16 vCPUs (AMD EPYC).", "pydefect, finite-size charge corrections, 15 runs: 2 to 5 s each on 4 vCPUs, summing to 49 s.", "Its runs, timed or not, include those on the perfect crystal, and the semilocal search for the defect's structures."]}}